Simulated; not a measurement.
{"material": "amorphous Y₀.₆Ti₀.₄O₁.₇ on GaN", "family": "amorphous insulators on GaN and silicon carbide", "design": {"channel": "GaN", "host": "Y", "guest": "Ti", "share": 0.4, "nitrogen": 0}, "what": "one cell of amorphous Y₀.₆Ti₀.₄O₁.₇", "formula": "Ti15Y22O63", "method": "Quenched from the melt with the learned potential PET-MAD, which also gave the vibrations, and relaxed with its cell in r²SCAN (our DFT code). The gap with vibrations is from one snapshot, so its difference from the gap at rest is noisy. A gap is at Γ. It passes over one filled level for every 20 anions, and up to as many empty ones that are spread over fewer than ten atoms. The optical permittivity is from r²SCAN in VASP.", "check_against_measurements": {"summary": "Barriers for holes were compared with 18 photoemission values from three groups, mostly of simple oxides on GaN. A change of insulator within one group's values was 0.63 eV off, against 1.03 eV for predicting no change, but among the metal oxides alone it was hardly better than predicting no change. Barriers for electrons failed the same check (1.6 eV off, no better than no change), and oxynitrides, the interface's own dipole and the other properties are unchecked.", "properties": {"barrier for holes": {"bar": "missed, with an error in a change of 0.63 eV, where 0.5 was allowed and predicting no change gives 1.03", "least_change_taken_as_resolved": "0.65 eV"}}, "failed": {"barrier for electrons": "an error in a change of 1.63 eV, against a bar of 0.50 and 1.60 for predicting no change"}}, "known_limit": "Against 12 measured cases on GaN and SiC, ten of this method's conduction edges were within about 0.8 eV, as often high as low. MgO's was about 3 eV too low, and that of an oxide of Al and Ti 1.5 eV too high. So a change in the barrier for electrons between insulators was no better than predicting none.", "caveats": ["By our own rule, a cell is partly crystallised if its cations' strongest Bragg peak is over half a perfect crystal's. Glassy ones have 0.15 to 0.4 of it, and some lie between.", "The hybrid's gaps of these glasses can miss those of real films by about 2 eV either way. Silica's is 9.9 eV against a measured 8.9 (Afanas'ev and Stesmans, 2000), and MgO's barriers on GaN are 2.3 eV for holes and 0.1 for electrons, against a measured 1.2 and 2.8 (Supardan and colleagues, 2019)."], "quench_ps": 13.8, "partly_crystallised": false, "density_g_cm3": 4.27, "optical_permittivity_zz": 3.978, "gap_ev": {"r2scan": 3.987, "hse06": 5.093, "dielectric_dependent_pbe0": 5.876, "dielectric_dependent_pbe0_with_vibrations": 5.698}, "cations": {"Ti": {"anions_around": 4.933, "median_bond_angstrom": 1.871}, "Y": {"anions_around": 6.682, "median_bond_angstrom": 2.306}}, "largest_force_left_ev_angstrom": 0.048, "structure_from_learned_potential": {"lattice_angstrom": [[11.276, 0.0, 0.0], [0.0, 11.276, 0.0], [0.0, 0.0, 11.276]], "sites_fractional": [["Ti", 0.7161, 0.3406, 0.2762], ["Ti", 0.3743, 0.7362, 0.1068], ["Ti", 0.2152, 0.354, 0.8839], ["Y", 0.1737, 0.5111, 0.6403], ["Y", 0.2349, 0.2904, 0.3441], ["O", 0.4315, 0.7339, 0.2656], ["O", 0.6875, 0.2129, 0.9217], ["Ti", 0.4626, 0.6806, 0.6383], ["O", 0.9155, 0.474, 0.6029], ["O", 0.8271, 0.3026, 0.1676], ["O", 0.4583, 0.2879, 0.5298], ["O", 0.2512, 0.9451, 0.9172], ["O", 0.577, 0.6855, 0.4797], ["Ti", 0.3859, 0.9658, 0.5327], ["O", 0.8061, 0.005, 0.4669], ["O", 0.0073, 0.0105, 0.3482], ["O", 0.8115, 0.7348, 0.5717], ["O", 0.2959, 0.9037, 0.1388], ["Y", 0.7234, 0.1736, 0.5332], ["O", 0.4699, 0.2084, 0.762], ["Y", 0.511, 0.387, 0.7037], ["O", 0.2889, 0.4825, 0.2775], ["Ti", 0.1621, 0.8478, 0.0232], ["O", 0.9713, 0.5723, 0.2979], ["Y", 0.2876, 0.206, 0.6415], ["O", 0.8981, 0.7861, 0.3012], ["Y", 0.9784, 0.1734, 0.2272], ["Y", 0.122, 0.5202, 0.1592], ["O", 0.4782, 0.0484, 0.9462], ["O", 0.4118, 0.2541, 0.0196], ["O", 0.0387, 0.8531, 0.9194], ["O", 0.117, 0.5906, 0.469], ["O", 0.5308, 0.0372, 0.4739], ["O", 0.0921, 0.4308, 0.812], ["O", 0.6784, 0.8711, 0.3397], ["Y", 0.5293, 0.6184, 0.9064], ["Y", 0.7255, 0.5625, 0.5437], ["O", 0.9633, 0.5374, 0.0526], ["O", 0.2317, 0.4172, 0.0299], ["O", 0.5553, 0.4153, 0.8958], ["Y", 0.2973, 0.6488, 0.3897], ["O", 0.7726, 0.9345, 0.9337], ["O", 0.6157, 0.4011, 0.1671], ["O", 0.6169, 0.7865, 0.8241], ["O", 0.35, 0.5883, 0.5665], ["Ti", 0.5215, 0.199, 0.9114], ["Ti", 0.4764, 0.1864, 0.4082], ["Y", 0.4188, 0.4078, 0.1371], ["O", 0.1864, 0.1355, 0.2141], ["O", 0.0658, 0.931, 0.1267], ["Y", 0.4407, 0.9, 0.8234], ["O", 0.8625, 0.7834, 0.0518], ["O", 0.8449, 0.4238, 0.8425], ["Ti", 0.7529, 0.7699, 0.9099], ["O", 0.6834, 0.0399, 0.6706], ["O", 0.9574, 0.0764, 0.9411], ["O", 0.8565, 0.7221, 0.7991], ["O", 0.6387, 0.2217, 0.3619], ["O", 0.9487, 0.941, 0.7001], ["Y", 0.9709, 0.5795, 0.8679], ["Y", 0.6731, 0.8856, 0.5549], ["Y", 0.9861, 0.0618, 0.5355], ["O", 0.8763, 0.2013, 0.6713], ["O", 0.4625, 0.7964, 0.9958], ["O", 0.062, 0.6691, 0.7094], ["O", 0.7717, 0.4463, 0.3883], ["Ti", 0.0296, 0.7077, 0.3863], ["Y", 0.7264, 0.3923, 0.9958], ["Y", 0.8383, 0.6396, 0.1672], ["Y", 0.101, 0.0247, 0.8151], ["O", 0.3142, 0.1133, 0.4517], ["O", 0.485, 0.8484, 0.6183], ["O", 0.1668, 0.3472, 0.5205], ["O", 0.2126, 0.6948, 0.0554], ["O", 0.1206, 0.1203, 0.6506], ["O", 0.3103, 0.3904, 0.7485], ["O", 0.5777, 0.5738, 0.6872], ["O", 0.3331, 0.0098, 0.678], ["O", 0.3031, 0.8609, 0.4453], ["Y", 0.3042, 0.0927, 0.0483], ["Ti", 0.8527, 0.3607, 0.6972], ["Ti", 0.9523, 0.7803, 0.6564], ["Y", 0.1897, 0.9497, 0.2963], ["O", 0.4138, 0.2537, 0.2757], ["O", 0.8477, 0.0154, 0.1753], ["O", 0.7142, 0.6145, 0.9816], ["O", 0.0261, 0.8202, 0.5103], ["O", 0.6657, 0.6331, 0.25], ["O", 0.4287, 0.5859, 0.0698], ["Ti", 0.5868, 0.7383, 0.3238], ["Ti", 0.9196, 0.9388, 0.031], ["O", 0.3919, 0.7005, 0.7783], ["Ti", 0.8429, 0.9348, 0.3161], ["O", 0.0721, 0.3492, 0.2594], ["Y", 0.9783, 0.4136, 0.4196], ["Y", 0.7942, 0.0818, 0.8207], ["O", 0.7025, 0.3637, 0.6311], ["O", 0.1521, 0.7431, 0.2917], ["O", 0.2032, 0.192, 0.8885], ["O", 0.91, 0.2257, 0.4162]]}, "structure_after_r2scan": {"lattice_angstrom": [[11.836, 0.131, -0.074], [0.131, 10.727, -0.07], [-0.074, -0.07, 11.279]], "sites_fractional": [["Ti", 0.6949, 0.3954, 0.2686], ["Ti", 0.3669, 0.7309, 0.1004], ["Ti", 0.2344, 0.3513, 0.8927], ["Y", 0.1873, 0.5204, 0.6509], ["Y", 0.2447, 0.2858, 0.355], ["O", 0.4319, 0.7062, 0.259], ["O", 0.6801, 0.2014, 0.9156], ["Ti", 0.4653, 0.6865, 0.6305], ["O", 0.9087, 0.4841, 0.6186], ["O", 0.8102, 0.3953, 0.1699], ["O", 0.4398, 0.2977, 0.5107], ["O", 0.2319, 0.9406, 0.9241], ["O", 0.5753, 0.682, 0.4714], ["Ti", 0.3957, 0.9674, 0.5353], ["O", 0.8005, 0.003, 0.4117], ["O", 0.0677, 0.0211, 0.3697], ["O", 0.7964, 0.7454, 0.577], ["O", 0.2953, 0.8991, 0.1401], ["Y", 0.7586, 0.2102, 0.4976], ["O", 0.4886, 0.1915, 0.7497], ["Y", 0.5028, 0.381, 0.6841], ["O", 0.2883, 0.4749, 0.2811], ["Ti", 0.1534, 0.8502, 0.0369], ["O", 0.9705, 0.5717, 0.3152], ["Y", 0.2655, 0.1979, 0.6456], ["O", 0.9, 0.7925, 0.3035], ["Y", 0.0124, 0.1483, 0.2385], ["Y", 0.1202, 0.5172, 0.1728], ["O", 0.4703, 0.0567, 0.9552], ["O", 0.3858, 0.2747, 0.9811], ["O", 0.0236, 0.8369, 0.9404], ["O", 0.124, 0.5965, 0.4769], ["O", 0.5259, 0.0301, 0.4528], ["O", 0.1187, 0.4443, 0.8204], ["O", 0.6588, 0.8461, 0.3015], ["Y", 0.5278, 0.6171, 0.9021], ["Y", 0.7256, 0.5618, 0.5564], ["O", 0.9798, 0.5766, 0.0636], ["O", 0.2153, 0.403, 0.0465], ["O", 0.5525, 0.4054, 0.8797], ["Y", 0.294, 0.6431, 0.3941], ["O", 0.7907, 0.9337, 0.9172], ["O", 0.5909, 0.3773, 0.1464], ["O", 0.6171, 0.7939, 0.8465], ["O", 0.358, 0.5811, 0.5666], ["Ti", 0.5206, 0.2097, 0.9014], ["Ti", 0.4907, 0.1918, 0.3962], ["Y", 0.4041, 0.3987, 0.1342], ["O", 0.206, 0.139, 0.2114], ["O", 0.0656, 0.9571, 0.1269], ["Y", 0.4463, 0.9075, 0.8235], ["O", 0.8167, 0.8084, 0.0884], ["O", 0.8599, 0.4172, 0.8652], ["Ti", 0.7488, 0.7666, 0.922], ["O", 0.713, 0.06, 0.6275], ["O", 0.9499, 0.0858, 0.9355], ["O", 0.8478, 0.705, 0.809], ["O", 0.6322, 0.249, 0.356], ["O", 0.9356, 0.939, 0.7121], ["Y", 0.9862, 0.5802, 0.876], ["Y", 0.6719, 0.9006, 0.5237], ["Y", 0.9817, 0.0382, 0.532], ["O", 0.8921, 0.2108, 0.6718], ["O", 0.4506, 0.7966, 0.9937], ["O", 0.056, 0.6772, 0.7163], ["O", 0.7759, 0.4221, 0.4201], ["Ti", 0.0322, 0.7156, 0.3917], ["Y", 0.7154, 0.3901, 0.9902], ["Y", 0.8412, 0.6275, 0.1746], ["Y", 0.0881, 0.0203, 0.8183], ["O", 0.3116, 0.1012, 0.456], ["O", 0.5081, 0.8587, 0.6245], ["O", 0.1666, 0.3461, 0.5332], ["O", 0.2115, 0.6895, 0.0642], ["O", 0.1168, 0.0918, 0.6462], ["O", 0.3184, 0.3839, 0.7476], ["O", 0.5738, 0.5768, 0.6854], ["O", 0.3401, 0.0062, 0.6805], ["O", 0.3276, 0.842, 0.457], ["Y", 0.3036, 0.0945, 0.0432], ["Ti", 0.8505, 0.3673, 0.7122], ["Ti", 0.9331, 0.7742, 0.668], ["Y", 0.2255, 0.9566, 0.3129], ["O", 0.4117, 0.2318, 0.2639], ["O", 0.86, 0.0372, 0.17], ["O", 0.7051, 0.6074, 0.9929], ["O", 0.0044, 0.8193, 0.5211], ["O", 0.6709, 0.5781, 0.2681], ["O", 0.4182, 0.5733, 0.0497], ["Ti", 0.5788, 0.7059, 0.3141], ["Ti", 0.9166, 0.9483, 0.0265], ["O", 0.3984, 0.7081, 0.771], ["Ti", 0.8045, 0.9175, 0.2702], ["O", 0.0788, 0.3435, 0.2777], ["Y", 0.9863, 0.4091, 0.4373], ["Y", 0.7938, 0.0851, 0.7996], ["O", 0.7047, 0.3665, 0.6476], ["O", 0.153, 0.7508, 0.3017], ["O", 0.1997, 0.1886, 0.8711], ["O", 0.9271, 0.2147, 0.421]]}, "run_times": ["r²SCAN and HSE06 on the channel's crystal in our DFT code (4 atoms): 11 s on 16 vCPUs (Intel Xeon).", "melt, quench and vibrations of the glass with PET-MAD, 6 runs (100 atoms): 2,021 to 2,573 s each on 4 vCPUs (AMD EPYC).", "r²SCAN relaxation of the glass in our DFT code, 6 runs (100 atoms): 117 to 569 s each on 16 vCPUs (AMD EPYC, Intel Xeon).", "levels of the glass in our DFT code, once with HSE06 and twice with dielectric-dependent PBE0, 6 runs (100 atoms): 233 to 410 s each on 16 vCPUs (AMD EPYC, Intel Xeon).", "melt and quench of the insulator on the channel with PET-MAD, 10 runs (285 atoms): 504 to 1,901 s each on 16 vCPUs (AMD EPYC, Intel Xeon).", "r²SCAN relaxation of the stack in our DFT code, 10 runs (375 atoms): 374 to 1,716 s each on 16 vCPUs (Intel Xeon)."]}